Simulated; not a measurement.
{"formula": "FeAl", "space_group": "P4/mmm", "property": "barrier to an atom's migration", "of": {"atom": "Al", "mechanism": "interstitial", "path": "the easiest"}, "method": {"name": "a search for hops in the learned potential PET-OMat, which gave no path to be calculated in r²SCAN", "program": "UPET 0.3.1 and ASE 3.30", "known_error": "For self-interstitials in our tests, plain r²SCAN was within 0.06 eV of the measured barrier in four pure metals, and 0.8 eV above it in platinum."}, "notes": ["Within one search, any second potential only recalculates the energies, with no atom moved, and its figures aren't given here.", "The remaining notes are on the crystal's structure and ground state.", "A real form can lie above another if it is made at high pressure or temperature. DFT can also misrank two forms, as r²SCAN puts rutile above anatase, and hcp Co above bcc.", "r²SCAN puts the magnetic metals Cr, Fe and Co too low in energy beside many of their compounds, so one that has been made can seem unstable, most of all where that element is among its competing phases.", "r²SCAN can give a metal moments that are too large, or that the real one lacks, and can choose the wrong order."], "caution": "Some of these results are doubtful; see the notes after them.", "structure": {"cell": {"a": 3.052, "c": 2.711}, "sites": [["Fe", "1a", 0, 0, 0], ["Al", "1d", 0.5, 0.5, 0.5]], "relaxed_in": "r²SCAN", "starting_structure": "a measured one from the Crystallography Open Database"}, "values": {"barrier_eV": null}, "ground_state": {"method": "r²SCAN", "program": "dft", "energy_above_hull_meV_per_atom": 45, "magnetic_order": "antiferromagnetic"}, "notes_on_the_results": {"notes": ["No barrier is given, since the perfect crystal is unstable in the learned potential PET-OMat: relaxed from small random shifts, its atoms end up to 0.2 Å from their sites, and its energy falls by 8 meV per atom, which is too far for the search to follow hops between those sites. That rests on structures that the potential relaxed and DFT didn't.", "The remaining notes are on the crystal's structure and ground state.", "The crystal's relaxation began in space group Pm-3m with 2 atoms in the primitive cell, and didn't keep that symmetry.", "Another structure of this formula, one built by analogy with a form of FeGa, in space group R-3m, lies 34 meV per atom below the crystal."]}, "run_times": {"this_property": ["The learned potential PET-OMat, relaxations and nudged elastic bands for an interstitial's hops, unfinished (49 atoms): 18 s on 16 vCPUs (AMD EPYC)."]}}